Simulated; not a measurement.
{"formula": "KYP4O12", "space_group": "P2_1", "property": "relaxed structure and formation energy", "method": {"name": "r²SCAN", "program": "dft", "known_error": "On oxides and halides in our tests, it missed measured formation enthalpies by 0.07 eV per atom and volumes by 1% on average. Its competing phases and elements may have used any of our builds. Put on one zero, their energies agreed within 0.13 meV per atom in nine of ten, but about one magnetic run in fifty ended in another state."}, "notes": ["A learned potential took the relaxation's first steps, and DFT finished it. No distortion of lower symmetry was looked for, except any that an order of spins or orbitals brings, so the crystal may be unstable against one.", "The hull is built from a list of measured and predicted phases of these elements, in the same method. Most of those were relaxed by a learned potential and then loosely by DFT, which in a few left the potential's cell as it was.", "In our tests the cohesive energies of 22 transition metals missed by 0.4 eV per atom on average, and a compound carries its elements' errors in proportion.", "A label such as P1 counts that element's sites, in the structure's order.", "The formation energy is relative to bcc K, hcp Y (ferromagnetic in r²SCAN, unlike the real metal; the moments lower that metal by about 40 meV per Y atom), black P (measured enthalpies usually start from red P or else from white P, which lies higher) and O₂ molecules.", "The gap in r²SCAN is typically 20 to 30% too narrow, by our tests."], "caution": "Some of these results are doubtful; see the notes after them.", "structure": {"cell": {"a": 7.238, "b": 8.316, "c": 7.862, "beta": 91.64}, "sites": [["K", "2a", 0.233, -0.0131, 0.2804], ["Y", "2a", 0.2628, 0.3018, 0.7572], ["P", "2a", 0.0635, 0.9264, 0.905], ["P", "2a", 0.115, 0.5541, 0.401], ["P", "2a", 0.4014, 0.719, 0.9029], ["P", "2a", 0.4973, 0.4526, 0.3802], ["O", "2a", 0.0252, 0.709, 0.3532], ["O", "2a", 0.0355, 0.4136, 0.2793], ["O", "2a", 0.0751, 0.3984, 0.9618], ["O", "2a", 0.1103, 0.4977, 0.58], ["O", "2a", 0.18, 0.0725, 0.9281], ["O", "2a", 0.1889, 0.7692, 0.8913], ["O", "2a", 0.3235, 0.5659, 0.3421], ["O", "2a", 0.3337, 0.0548, 0.6151], ["O", "2a", 0.4137, 0.5563, 0.8265], ["O", "2a", 0.4648, 0.352, 0.5334], ["O", "2a", 0.4752, 0.7479, 0.0791], ["O", "2a", 0.4899, 0.3438, 0.2137]], "relaxed_in": "r²SCAN", "before_relaxation": {"source": "a measured one from the Crystallography Open Database", "space_group": "P2_1", "cell": {"a": 7.224, "b": 8.283, "c": 7.854, "beta": 91.74}, "sites": [["K", "2a", 0.2297, 0, 0.2812], ["Y", "2a", 0.263, 0.3024, 0.7575], ["P", "2a", 0.0633, 0.9264, 0.9053], ["P", "2a", 0.1161, 0.5548, 0.3992], ["P", "2a", 0.4006, 0.7189, 0.9022], ["P", "2a", 0.4982, 0.4519, 0.3809], ["O", "2a", 0.0258, 0.7082, 0.3514], ["O", "2a", 0.036, 0.414, 0.2789], ["O", "2a", 0.0736, 0.3992, 0.9613], ["O", "2a", 0.1118, 0.4969, 0.5773], ["O", "2a", 0.1788, 0.0726, 0.9279], ["O", "2a", 0.1874, 0.7695, 0.8907], ["O", "2a", 0.3245, 0.5659, 0.3407], ["O", "2a", 0.334, 0.0534, 0.6154], ["O", "2a", 0.412, 0.5539, 0.8268], ["O", "2a", 0.4663, 0.3543, 0.5348], ["O", "2a", 0.4761, 0.7496, 0.0776], ["O", "2a", 0.4924, 0.3425, 0.2159]]}}, "values": {"formation_energy_eV_per_atom": -2.662, "energy_above_hull_meV_per_atom": 0, "cohesive_energy_eV_per_atom": 5.58, "band_gap_eV": 6.25, "gap_is_direct": false, "least_direct_gap_eV": 6.29, "density_g_per_cm3": 3.12, "volume_Å3_per_atom": 13.14, "magnetic_order": "none", "dimensions_of_bonding": 3, "is_polar": true, "nearest_neighbours_Å": {"P–O": 1.48, "Y–O": 2.28, "K–O": 2.75}, "neighbours": {"K": "11 O (8 at 2.75 to 3.11 and 3 at 3.55 to 3.59 Å) [2 more O at 3.83 to 3.94 Å]", "Y": "8 O at 2.28 to 2.44 Å", "P1, P2, P3 and P4": "4 O at 1.48 to 1.61 Å", "O1, O3, O4, O5, O8, O9 and O10": "1 P at 1.48 to 1.49 Å, 1 Y at 2.28 to 2.44 Å and 1 K at 2.75 to 2.98 Å", "O2, O6 and O7": "2 P at 1.59 to 1.61 Å (129 to 139° apart)", "O11": "1 P at 1.49 Å, 1 Y at 2.30 Å and 1 K at 3.11 Å", "O12": "2 P at 1.59 and 1.61 Å (146° apart) and 1 K at 3.55 Å"}, "shortest_distances_of_other_pairs_Å": {"K–P": 3.2, "K–Y": 3.91}, "lowest_mixture_of_other_formulas": [{"formula": "YP3O9", "space_group": "P2_1/m", "share_of_atoms": 0.722, "formation_energy_eV_per_atom": -2.734, "structure_is_from": "the Materials Project"}, {"formula": "KPO3", "space_group": "P2_1/c", "share_of_atoms": 0.278, "formation_energy_eV_per_atom": -2.45, "structure_is_from": "the Materials Project"}], "energy_above_that_mixture_meV_per_atom": -7}, "measured": ["Measured at 298 K: a = 7.224 Å, b = 8.283 Å, c = 7.854 Å and β = 91.74° (Horchani-Naifer et al., Acta Crystallographica E, 2008; COD 2218321). The relaxed volume is 0.7% larger. In the measured cell, the relaxed fractional coordinates put every atom within 0.11 Å of its measured place.", "Measured: volume 13.05 Å³/atom (298 K, diffraction)."], "notes_on_the_results": {"notes": ["Through its 8 O, Y shares corners with 8 P. Through its 4 O, each P shares corners with 2 Y and 2 P (P–O–P 129 to 146°). That count leaves out K.", "Another structure of this formula, a measured one (COD 2003995) in space group C2/c, lies 1 meV per atom below the crystal, which counts as a tie, and has nearly the same volume.", "The relaxed crystal is itself among the listed phases, one from the Materials Project, and the Materials Project or the COD lists a sample in its space group.", "No moments survive from a start with parallel spins.", "The band gap is indirect, from the zone-boundary point k = (0.5, 0, −0.5) to Γ. The least direct gap lies at Γ. Here k is in the reciprocal axes of the conventional cell."]}, "run_times": {"relaxation_and_ground_state": ["The learned potential PET-MAD, first guess at the structure, which DFT may not use (36 atoms): 17 s on 4 vCPUs (AMD EPYC).", "r²SCAN single point, 2 runs (36 atoms): 21 s (24 k-points, spin-polarised) and 27 s (90 k-points) on 16 vCPUs (AMD EPYC).", "r²SCAN relaxation (36 atoms, 24 k-points, 6 steps): 19 s on 16 vCPUs (AMD EPYC).", "r²SCAN single point with band energies, 2 runs (36 atoms, 24 k-points): 18 s (bands at 16 k-points) and 41 s (bands at 65 k-points) on 16 vCPUs (AMD EPYC).", "Together these used 35 vCPU-minutes."]}}